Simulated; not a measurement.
{"material": "amorphous SiO₂/largely crystalline HfO₂ with an oxide layer of 50% Al and 50% Eu", "family": "dipole layers between amorphous silica and largely crystalline hafnia", "design": {"dopant": "Eu", "codopant": "Al", "share": 50}, "added_cations_1e14_per_cm2": {"Al": 3.63, "Eu": 3.63}, "method": "Learned potentials made this structure. NEP89 quenched the two films, and PET-MAD relaxed them, and then, with every mass set to 25 u, melted the middle of the stack at 5000 K, held it at 3200 K for 4.5 ps, cooled it to 1400 K in 9 ps and then to 100 K, and relaxed it. r²SCAN in VASP at 420 eV (PAW, Γ point, dipole correction) then relaxed it for up to 12 steps, towards 0.12 eV/Å. Atoms tagged 0 stayed where the potentials put them, and those tagged 2 moved as one body. A threshold shift is the vacuum step of a blank, which is the same stack with a layer of HfO₂, less this stack's. The learned potential is poor for open 4f shells, so it melted Y in place of Eu, and only the DFT relaxation tells the two apart. There Eu is trivalent, with its 4f electrons held in the core, so their levels are left out of the gap. Our DFT code has no PAW file of Eu, Gd or Yb with 4f in the core, so VASP calculated these cells. The undoped ones are our DFT code's.", "check_against_measurements": "This method missed its check: for six elements, differences between mean shifts were 0.32 V off, where 0.25 was allowed and predicting no change gives 0.44. That supports a large change's direction, and not its size. The other quantities are unchecked. Measured with Al alone, in other stacks: +40 mV for each 10¹⁴/cm² (Suarez-Segovia et al., IEEE Electron Device Letters), and +0.12 V for 0.56 nm of its oxide (Zheng et al., IEEE Transactions on Electron Devices, 2022). No measured shift was compared for Eu.", "limits": "There is no silicon channel, gate metal or fixed charge, and the layer was put at the interface by hand. The potentials have no explicit long-range electrostatics. PET-MAD's energies favour large dipoles more than r²SCAN's do, so it probably exaggerates differences between layers. The slab's free faces can set its gap. The melt's height is fixed by an assumed volume for each oxide, which the added thickness mostly repeats.", "note": "This is one small glass. Its step scatters from glass to glass by 0.6 to 1.2 V, depending on the layer, so only the mean of many is a prediction. A state's shares are of its weight inside VASP's PAW spheres, and another division would give other shares.", "zero_of_the_shifts": "The blank only adds HfO₂ to HfO₂, which should shift nothing, yet its vacuum step lies 0.26 ± 0.05 V from that of the stack with no layer, for an unknown cause. So the zero of these shifts is unsure by about that much, and those from the blank were mostly more negative than the measured ones. This layer's mean shift is negative from the blank and positive from the stack with no layer, so the calculation doesn't show which way it moves a threshold.", "threshold_shift_of_all_cells_V": {"mean": -0.202, "standard_error": 0.072, "cells": 128, "mean_from_the_stack_with_no_layer": 0.062}, "r2SCAN": {"vacuum_step_hafnia_less_silica_eV": -0.454, "slab_gap_eV": 4.138, "highest_filled_state_shares": {"O": 0.92, "Si": 0.0, "Hf": 0.07, "Eu": 0.0, "Al": 0.0}, "lowest_empty_state_shares": {"O": 0.37, "Si": 0.12, "Hf": 0.3, "Eu": 0.19, "Al": 0.02}, "threshold_shift_V": -1.242, "largest_force_left_eV_per_angstrom": 0.081, "dopants": {"Al": {"effective_coordination_number": 4.36, "oxygen_bond_angstrom": 1.832, "share_of_its_oxygens_on_Si": 0.07, "share_of_its_oxygens_on_Hf": 0.93}, "Eu": {"effective_coordination_number": 5.39, "oxygen_bond_angstrom": 2.293, "share_of_its_oxygens_on_Si": 0.29, "share_of_its_oxygens_on_Hf": 0.71}}, "Si_O_Si_bridges": 44, "oxygens_on_one_Si": 8, "O_O_bonds": 0}, "structure_from_the_learned_potentials": {"cell_angstrom": [10.5, 10.5, 29.0], "elements": "O O O O O Si Si O O O O O O O Si O O Si O O O Si Si Si Si O O Si O O O Si O Si O O O O O O O Si O O O Si O Si O O Si Si O O Si O Si O O Si Si O O O Si O Si O O Si O Si O O O O Hf Hf O Hf Hf O O O O O O O O Hf O O Hf Hf O Hf O Hf Hf O O O Hf O Hf Hf O Hf O Hf O O O O Hf O Hf Hf O Hf O Hf O Hf O O O O O O O O O O O O O O O Hf Hf Hf O O O O O O O O O O Eu Al Al O Al O O Eu Eu Al O Eu", "tags": "00010000110000011110000101110100111110010010011010111110110100111001111021121221221111122221212221111121122211212212122211121112221211222121211211111111111111111111", "positions_angstrom": [[8.595, 2.858, 5.232], [7.49, 2.323, 7.542], [4.572, 2.184, 7.826], [4.587, 6.502, 11.993], [8.938, 7.068, 8.483], [7.246, 3.088, 6.133], [4.482, 1.883, 6.237], [7.182, 4.684, 6.415], [8.088, 2.994, 11.726], [4.841, 0.177, 9.419], [0.291, 10.341, 7.896], [3.583, 8.041, 5.78], [9.866, 8.601, 6.19], [5.073, 6.066, 6.344], [10.054, 2.414, 5.834], [10.21, 4.56, 11.482], [4.056, 2.915, 14.874], [4.766, 1.814, 9.385], [3.659, 2.246, 10.428], [5.875, 2.416, 5.553], [7.478, 7.368, 6.382], [3.532, 6.531, 6.384], [8.811, 2.454, 8.464], [4.588, 8.073, 11.784], [6.568, 6.095, 6.918], [8.837, 3.772, 9.351], [2.425, 9.973, 10.48], [3.387, 5.443, 11.621], [2.935, 6.519, 7.904], [3.388, 5.06, 10.029], [10.207, 0.818, 5.496], [3.209, 9.513, 6.367], [3.554, 4.287, 12.645], [10.012, 8.682, 11.645], [2.424, 0.643, 12.973], [1.929, 6.154, 11.896], [9.017, 1.156, 9.392], [2.65, 5.409, 5.57], [6.499, 6.269, 8.539], [6.224, 2.327, 9.973], [4.184, 0.282, 5.992], [2.167, 3.931, 6.111], [0.939, 5.754, 9.503], [8.343, 9.506, 8.009], [10.048, 2.59, 7.444], [7.691, 6.753, 9.533], [5.981, 2.104, 12.683], [9.527, 10.202, 8.906], [7.901, 5.642, 10.713], [0.786, 3.398, 5.408], [2.966, 3.943, 15.605], [2.203, 9.869, 12.087], [9.956, 9.422, 10.223], [4.364, 8.333, 10.215], [0.571, 5.879, 11.074], [2.064, 4.099, 7.746], [3.658, 9.598, 9.462], [3.348, 8.743, 12.645], [1.741, 9.798, 5.772], [8.742, 4.246, 10.874], [8.673, 8.107, 7.214], [3.147, 9.31, 7.97], [10.1, 7.116, 11.373], [5.96, 8.79, 12.421], [7.285, 9.21, 11.503], [3.262, 2.797, 5.706], [2.335, 5.307, 8.816], [7.28, 8.161, 10.275], [7.244, 0.29, 11.232], [6.894, 1.881, 11.372], [8.603, 8.947, 12.41], [0.245, 10.005, 6.306], [3.945, 2.726, 23.702], [2.596, 2.843, 16.815], [9.638, 7.836, 18.142], [1.504, 2.725, 23.762], [6.574, 2.859, 18.27], [2.653, 4.474, 23.336], [9.153, 7.974, 21.748], [6.571, 9.318, 14.818], [0.065, 6.224, 22.238], [9.194, 9.729, 23.698], [10.462, 9.645, 19.996], [10.201, 6.183, 20.008], [1.586, 4.161, 14.785], [7.138, 9.601, 16.699], [0.465, 1.23, 18.08], [9.193, 2.728, 23.7], [6.752, 2.726, 23.755], [2.652, 0.974, 23.336], [6.433, 0.977, 21.937], [4.734, 6.303, 20.135], [7.899, 4.476, 23.329], [1.306, 3.077, 18.503], [1.504, 9.722, 23.761], [0.066, 2.726, 22.232], [9.156, 0.982, 21.744], [8.4, 0.826, 16.336], [4.02, 0.926, 19.657], [8.068, 1.297, 18.441], [10.497, 2.724, 20.087], [6.588, 5.174, 15.266], [2.652, 7.973, 23.338], [5.299, 4.483, 17.961], [10.235, 4.201, 15.446], [5.314, 6.226, 22.228], [6.429, 4.477, 21.938], [7.9, 7.975, 23.33], [7.942, 4.199, 18.632], [4.037, 1.261, 16.139], [3.905, 0.977, 21.75], [8.84, 4.757, 14.028], [6.753, 6.227, 23.753], [3.946, 9.729, 23.707], [9.65, 1.006, 19.602], [3.904, 7.98, 21.751], [9.136, 5.69, 18.282], [7.902, 0.977, 23.327], [1.181, 0.975, 21.946], [0.068, 9.724, 22.231], [7.354, 6.848, 17.485], [5.581, 6.209, 16.718], [2.867, 2.653, 19.683], [5.315, 2.726, 22.229], [9.273, 2.485, 15.47], [9.385, 5.912, 16.196], [5.397, 2.749, 20.04], [1.179, 4.477, 21.95], [1.506, 6.224, 23.768], [3.948, 6.226, 23.704], [1.812, 7.659, 19.008], [6.753, 9.727, 23.756], [2.578, 10.434, 16.169], [4.145, 7.328, 17.819], [9.15, 4.482, 21.745], [3.902, 4.48, 21.748], [9.194, 6.225, 23.709], [4.909, 1.312, 17.904], [1.181, 7.97, 21.949], [3.796, 8.176, 19.633], [5.314, 9.727, 22.232], [4.075, 4.466, 19.613], [5.093, 9.69, 20.115], [6.43, 7.977, 21.939], [2.435, 5.023, 18.579], [6.697, 2.317, 16.327], [2.808, 10.017, 19.041], [3.491, 5.397, 16.134], [0.779, 9.2, 12.476], [4.844, 10.416, 14.888], [8.029, 7.823, 15.022], [1.862, 7.687, 16.334], [3.785, 2.257, 12.564], [2.533, 6.512, 17.494], [0.097, 7.853, 19.667], [7.609, 0.526, 14.509], [8.099, 6.072, 14.984], [5.223, 7.743, 15.321], [9.646, 9.774, 16.493], [1.125, 9.526, 17.525], [7.238, 3.087, 14.36], [8.467, 8.318, 16.833], [0.043, 4.299, 17.516], [3.285, 8.674, 15.042]]}, "structure_after_r2SCAN": {"cell_angstrom": [10.5, 10.5, 29.0], "elements": "O O O O O Si Si O O O O O O O Si O O Si O O O Si Si Si Si O O Si O O O Si O Si O O O O O O O Si O O O Si O Si O O Si Si O O Si O Si O O Si Si O O O Si O Si O O Si O Si O O O O Hf Hf O Hf Hf O O O O O O O O Hf O O Hf Hf O Hf O Hf Hf O O O Hf O Hf Hf O Hf O Hf O O O O Hf O Hf Hf O Hf O Hf O Hf O O O O O O O O O O O O O O O Hf Hf Hf O O O O O O O O O O Eu Al Al O Al O O Eu Eu Al O Eu", "tags": "00010000110000011110000101110100111110010010011010111110110100111001111021121221221111122221212221111121122211212212122211121112221211222121211211111111111111111111", "positions_angstrom": [[8.595, 2.858, 5.232], [7.49, 2.323, 7.542], [4.572, 2.184, 7.826], [4.54, 6.445, 12.0], [8.938, 7.068, 8.483], [7.246, 3.088, 6.133], [4.482, 1.883, 6.237], [7.182, 4.684, 6.415], [8.02, 2.93, 11.688], [4.787, 0.166, 9.455], [0.291, 10.341, 7.896], [3.583, 8.041, 5.78], [9.866, 8.601, 6.19], [5.073, 6.066, 6.344], [10.054, 2.414, 5.834], [10.154, 4.521, 11.485], [3.846, 2.636, 14.965], [4.708, 1.803, 9.386], [3.57, 2.252, 10.385], [5.875, 2.416, 5.553], [7.478, 7.368, 6.382], [3.532, 6.531, 6.384], [8.811, 2.454, 8.464], [4.556, 8.015, 11.777], [6.568, 6.095, 6.918], [8.817, 3.771, 9.347], [2.378, 9.9, 10.487], [3.328, 5.393, 11.651], [2.935, 6.519, 7.904], [3.359, 5.041, 10.05], [10.207, 0.818, 5.496], [3.209, 9.513, 6.367], [3.461, 4.262, 12.714], [9.961, 8.62, 11.626], [2.25, 0.553, 12.979], [1.863, 6.114, 11.901], [9.018, 1.156, 9.387], [2.65, 5.409, 5.57], [6.499, 6.269, 8.539], [6.168, 2.296, 9.968], [4.184, 0.282, 5.992], [2.167, 3.931, 6.111], [0.922, 5.721, 9.49], [8.343, 9.506, 8.009], [10.048, 2.59, 7.444], [7.69, 6.738, 9.544], [5.881, 1.963, 12.65], [9.527, 10.202, 8.906], [7.847, 5.603, 10.714], [0.786, 3.398, 5.408], [2.73, 3.612, 15.728], [2.142, 9.764, 12.095], [9.936, 9.429, 10.238], [4.345, 8.294, 10.208], [0.517, 5.833, 11.054], [2.064, 4.099, 7.746], [3.626, 9.564, 9.477], [3.312, 8.674, 12.628], [1.741, 9.798, 5.772], [8.679, 4.201, 10.884], [8.673, 8.107, 7.214], [3.147, 9.31, 7.97], [10.023, 7.066, 11.281], [5.92, 8.708, 12.433], [7.251, 9.164, 11.541], [3.262, 2.797, 5.706], [2.335, 5.307, 8.816], [7.267, 8.133, 10.291], [7.213, 0.234, 11.222], [6.835, 1.819, 11.355], [8.579, 8.89, 12.426], [0.245, 10.005, 6.306], [3.709, 2.353, 23.78], [2.366, 2.49, 16.913], [9.378, 7.478, 18.259], [1.267, 2.352, 23.841], [6.317, 2.504, 18.381], [2.416, 4.102, 23.415], [8.916, 7.601, 21.827], [6.34, 9.007, 14.951], [-0.172, 5.851, 22.317], [8.957, 9.357, 23.777], [10.21, 9.29, 20.088], [9.967, 5.814, 20.101], [1.345, 3.826, 14.909], [6.866, 9.284, 16.823], [0.208, 0.908, 18.176], [8.956, 2.356, 23.779], [6.515, 2.354, 23.834], [2.415, 0.601, 23.414], [6.196, 0.604, 22.016], [4.493, 5.932, 20.223], [7.662, 4.103, 23.408], [1.066, 2.726, 18.615], [1.267, 9.35, 23.84], [-0.17, 2.353, 22.311], [8.919, 0.61, 21.823], [8.14, 0.503, 16.468], [3.784, 0.551, 19.749], [7.83, 0.982, 18.562], [10.272, 2.355, 20.185], [6.347, 4.885, 15.38], [2.416, 7.6, 23.417], [5.054, 4.129, 18.058], [9.993, 3.88, 15.581], [5.078, 5.854, 22.307], [6.192, 4.104, 22.017], [7.663, 7.603, 23.409], [7.681, 3.856, 18.687], [3.818, 0.936, 16.209], [3.668, 0.604, 21.829], [8.634, 4.456, 14.152], [6.516, 5.854, 23.832], [3.709, 9.356, 23.786], [9.414, 0.652, 19.7], [3.667, 7.608, 21.83], [8.893, 5.339, 18.393], [7.665, 0.604, 23.406], [0.944, 0.603, 22.025], [-0.169, 9.351, 22.31], [7.085, 6.526, 17.588], [5.33, 5.875, 16.838], [2.634, 2.281, 19.753], [5.078, 2.353, 22.308], [9.012, 2.182, 15.652], [9.118, 5.567, 16.33], [5.162, 2.381, 20.13], [0.942, 4.104, 22.029], [1.269, 5.851, 23.847], [3.712, 5.854, 23.783], [1.568, 7.295, 19.124], [6.517, 9.354, 23.835], [2.377, 10.1, 16.251], [3.905, 6.993, 17.925], [8.914, 4.11, 21.824], [3.665, 4.108, 21.827], [8.957, 5.853, 23.788], [4.634, 0.949, 17.987], [0.944, 7.598, 22.028], [3.55, 7.816, 19.741], [5.078, 9.354, 22.311], [3.836, 4.099, 19.707], [4.852, 9.32, 20.204], [6.194, 7.605, 22.018], [2.208, 4.668, 18.692], [6.416, 1.94, 16.456], [2.56, 9.654, 19.186], [3.254, 5.063, 16.255], [0.753, 9.024, 12.477], [4.632, 10.103, 14.965], [7.794, 7.514, 15.124], [1.608, 7.301, 16.43], [3.646, 2.177, 12.574], [2.293, 6.165, 17.621], [-0.162, 7.494, 19.785], [7.385, 0.193, 14.629], [7.867, 5.766, 15.097], [5.0, 7.418, 15.426], [9.35, 9.44, 16.621], [0.876, 9.169, 17.626], [6.991, 2.802, 14.501], [8.19, 7.985, 16.969], [-0.179, 3.972, 17.631], [3.024, 8.308, 15.074]]}, "run_times": ["melt and quench of 2 cells with the learned potential PET-MAD, 64 runs (164 atoms): 2,429 to 6,359 s each on 4 vCPUs (AMD EPYC, Intel Xeon).", "r²SCAN relaxation in VASP, 128 runs (164 atoms): 1,006 to 4,947 s each on 16 vCPUs (AMD EPYC, Intel Xeon).", "HSE06 single point in VASP, 4 runs (164 atoms): 1,212 to 1,855 s each on 16 vCPUs (AMD EPYC)."]}